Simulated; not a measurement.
{"formula": "Ba4Ga2O7", "space_group": "P2_1/c", "property": "point defect", "of": {"defect": "Sn on Ga's site", "site": ["Ga", "4e", 0.0661, 0.0737, 0.2036]}, "method": {"name": "r²SCAN supercell at one k-point, searched from several starting structures in PBEsol, relaxed in VASP, given its energies by single points in our DFT code, corrected for its size, and set against HSE06's band edges", "program": "VASP 6.6.1 for the supercells' structures, with our DFT code for their energies, our DFT code for the band edges and the permittivity, and pydefect 0.10.1 for the correction", "known_error": "Twenty donors' levels were 0.15 eV from measured ones on average, but the seven deeper than 0.1 eV were 0.4 off and the worst 1.4; formation energies were 0.5 eV off for Schottky and Frenkel pairs, nearly all in halides, and a like calculation of neutral oxygen vacancies was 0.8 eV off. All those tests but the oxygen vacancies' had VASP's energies for the supercells, and not our DFT code's. The cells weren't relaxed again in our DFT code, which would usually change the energies only slightly. A capture's relaxation and emission peak are more sensitive to that."}, "notes": ["The remaining notes are on the crystal's structure and ground state.", "The gap in r²SCAN is typically 20 to 30% too narrow, by our tests."], "caution": "Some of these results are doubtful; see the notes after them.", "values": {"host_band_gap_eV": 5.04, "stable_charges": [1, -1], "further_charges_may_be_stable": true, "transition_levels": [{"charges": "+1/-1", "above_valence_band_eV": 3.16, "below_conduction_band_eV": 1.89}], "formation_energy_with_fermi_level_at_valence_band_top_eV": {"+1": -1.87, "0": 1.37, "-1": 4.44}, "formation_energy_with_fermi_level_in_mid_gap_eV": 0.65, "growth_for_these_energies": {"favours_the_defect": "most", "chemical_potentials_from_elements_at_0_K_eV": {"Sn": -0.08, "Ga": -0.87}, "in_equilibrium_with": ["solid BaO from the Materials Project", "solid BaSn₂ from the Materials Project", "solid Ba₂SnO₄ from the Materials Project"]}, "capture_of_a_carrier": {"charge_before": -1, "captures": "hole", "zero_phonon_line_eV": 3.07, "relaxation_energy_eV": 1.2, "mean_phonon_energy_meV": 44, "huang_rhys_factor": 27.3, "classical_barrier_to_nonradiative_capture_eV": 0.72, "emission_peak_if_radiative_eV": 1.87, "emission_width_at_300_K_eV": 0.65}}, "structure": {"cell": {"a": 17.72, "b": 10.683, "c": 7.293, "beta": 98.77}, "sites": [["Ba", "4e", 0.0773, 0.0841, 0.6754], ["Ba", "4e", 0.0964, 0.7144, 0.5066], ["Ba", "4e", 0.2452, 0.2142, 0.9566], ["Ba", "4e", 0.2503, 0.5452, 0.7945], ["Ba", "4e", 0.4043, 0.7365, 0.5486], ["Ba", "4e", 0.4194, 0.1044, 0.6696], ["Ga", "4e", 0.0661, 0.0737, 0.2036], ["Ga", "4e", 0.2652, 0.5599, 0.299], ["Ga", "4e", 0.4106, 0.071, 0.187], ["O", "2a", 0, 0, 0], ["O", "4e", 0.0064, 0.6559, 0.1816], ["O", "4e", 0.1001, 0.5682, 0.8381], ["O", "4e", 0.1418, 0.1848, 0.1793], ["O", "4e", 0.1827, 0.5344, 0.4186], ["O", "4e", 0.2609, 0.0613, 0.6176], ["O", "4e", 0.2842, 0.7196, 0.2319], ["O", "4e", 0.3445, 0.1773, 0.2837], ["O", "4e", 0.3524, 0.0023, 0.9682], ["O", "4e", 0.4254, 0.5638, 0.8481], ["O", "4e", 0.4946, 0.1603, 0.1497]], "relaxed_in": "r²SCAN", "starting_structure": "a measured one from the Crystallography Open Database"}, "ground_state": {"method": "r²SCAN", "program": "our DFT code", "energy_above_hull_meV_per_atom": 0, "magnetic_order": "none"}, "notes_on_the_results": {"notes": ["Charges from +1 to −1 were calculated, in a supercell of 156 atoms whose images lie 12.9 Å apart. There, at one mean-value k-point, away from Γ, VASP relaxed 14 defect structures with PBEsol, and then, with r²SCAN, the best at each charge that the defect held. A relaxation stops, often at its first step in the second functional, once it is predicted to gain under 4 meV more in the first or 8 meV in the second, and that gain is counted. One that runs out of steps may have up to 50 meV left. The size correction (after Kumagai and Oba) uses a static permittivity taken as 22 to 23 by axis. In our DFT code's perturbation theory with r²SCAN a polar vibration is too near zero in frequency to fix the permittivity, and that vibration is taken as real and very soft. Of three sites it is on the one that is lowest at a charge of +1, by 0.06 and 0.08 eV in PBEsol. Its other charges were started only there, and on another site its levels may differ.", "Aligned by the mean electrostatic potential, HSE06's valence-band top lies 0.75 eV below r²SCAN's, and its conduction-band bottom 0.23 eV above r²SCAN's, whose gap is 4.07 eV with the supercell's settings. Unless it is said below, a deep level stays put while those edges move, so its depth changes by that edge's shift.", "The formation energies and levels are from single points in our DFT code with r²SCAN, at the same k-point, on the structures that VASP relaxed: the perfect cell's and the defect's at charges of +1, 0 and −1. The elements' energies are our DFT code's too, as the chemical potentials are. The structures, the spins, the orbitals that decide which states count and the relaxation that follows a capture are VASP's. So are r²SCAN's own gap and band edges above, and the energy by which the perfect crystal traps a carrier, which therefore compares only roughly with the energies here.", "The level (+1/−1) takes more than one electron at once, but there the charge 0 lies 0.09 eV higher, so near that a negative U isn't shown.", "At a charge of +1, it has 4 O at 1.92 to 1.96 Å, where Ga had 4 O at 1.82 to 1.91 Å. At a charge of −1, it has 4 O at 2.09 to 2.36 Å, where Ga had 4 O at 1.82 to 1.91 Å, and lies 0.6 Å off the site, and one O atom has moved 1.0 Å off its site.", "At a charge of −1 the defect can capture a hole from the valence-band top, which frees 3.07 eV. The atoms then move, by 5.1 amu^½ Å in mass-weighted distance, and give 1.20 eV to phonons, so the emission peaks at 1.87 eV. Of that relaxation, 0.30 eV is the correction for the cell's size, mostly for the ions' polarisation beyond it. The motion and its forces are only those within the cell. By the forces that set off that motion, the phonons' mean energy is 44 meV, and so the Huang–Rhys factor is 27. That makes the band 0.54 eV wide at half its height in the cold, and 0.65 eV at 300 K. The two states' parabolas cross 0.72 eV up, which is the classical barrier to capture without light. Any error in HSE06's gap passes into these energies. This capture is at the level (0/−1), 3.07 eV above the valence-band top and 1.98 eV below the conduction-band bottom. That isn't among the levels above, since the state at a charge of 0 misses being stable by 0.09 eV where it comes nearest. In that state, with one unpaired electron and 78% of the atoms' spin on one Sn and two O, it has 4 O at 2.02 to 2.12 Å, where Ga had 4 O at 1.82 to 1.91 Å, and lies 0.4 Å off the site, and one O atom has moved 0.7 Å off its site. Stiff modes rule the phonons' mean energy, so the Huang–Rhys factor is a lower bound. The hole is taken from its band's edge, though by this method it first traps itself in this crystal, by 0.75 eV, which would lower the zero-phonon line by as much. In our tests in GaN, this method's emission peaks were 0.15 to 0.9 eV too low.", "O₂ is taken as no richer than at 1000 K and 1 bar, and all else is at 0 K. With the Fermi level less than 1.87 eV above the valence-band top, or less than 0.60 eV below the conduction-band bottom, its energy is below zero, so it would form until it had pushed the Fermi level back.", "Only the nearest neighbours are listed, so longer bonds may be left out. HSE06 often makes so wide a gap too narrow, by a few tenths of an eV or, in the widest, by over 2 eV, so levels may lie further from one edge or both than is given, and one just inside the true gap may be missed. The edges' error also passes into the formation energies of charged states, and of those with a shallow or localised carrier."]}, "run_times": {"this_property": ["Our DFT code, r²SCAN single point, 5 runs: from 63 s (78 atoms, 12 k-points) to 6.6 min (156 atoms, 1 k-point, spin-polarised) on 4 vCPUs (Intel Xeon), summing to 16 min.", "Our DFT code, HSE06 single point with band energies (78 atoms, 4 k-points, bands at 1 k-point): 11 min on 32 vCPUs (AMD EPYC).", "Our DFT code, r²SCAN single point with band energies (78 atoms, 16 k-points, bands at 4 k-points): 1.9 min on 16 vCPUs (Intel Xeon).", "Our DFT code, r²SCAN DFPT Γ-point phonons, permittivity and Born charges with their ground state (78 atoms, 12 k-points, further k-points of its own for the field's response): 18 min on 16 vCPUs (AMD EPYC).", "pydefect, finite-size charge corrections, 14 runs: 2 to 3 s each on 4 vCPUs, summing to 36 s.", "Its runs, timed or not, include those on the perfect crystal, and any on an element, but not those behind its hull of competing phases."]}}